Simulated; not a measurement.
{"title": "Selective deposition: a molecule's loss from a full layer of BuSH [butanethiol] on bare C54-TiSi₂(001), by H₂ [hydrogen]", "notation": "A star marks what is bound to the surface. Where an atom or a bond is called the face's, it may be the layer's.", "scope": "Only a few sorts of loss were searched, and “the by-product” is whatever leaves the layer. The co-reactant has to react within the layer. Any that splits elsewhere on the metal and diffuses in is left out. No other isomer of what leaves was searched.", "series": [{"series": "Selective deposition: a molecule's loss from a layer of BuSH [butanethiol] on each surface, by H₂ [hydrogen]", "what_changes": "the surface"}, {"series": "Selective deposition: a molecule's loss from a layer of each inhibitor on bare C54-TiSi₂(001), by H₂ [hydrogen]", "what_changes": "the inhibitor"}, {"series": "Selective deposition: a molecule's loss from a layer of BuSH [butanethiol] on bare C54-TiSi₂(001), by each co-reactant", "what_changes": "the co-reactant"}], "method": {"slab": "The slab was cut from the bulk crystal, with 4 atomic layers. The lowest 2 are held at the bulk's places. It carries a layer of C₄H₉S and H from BuSH, held by S–Si bonds (BuSH → C₄H₉S* + H*), with 8 in the cell, or 5.1 per nm². Learned potentials proposed that packing, and it's full by our own criterion. For each sort of loss up to three molecules were tried, from the half that the potential finds better held (or the nearest pairs, for a disulfide), and the easiest is given. A weaker one may go sooner, and the last ones later. For this record DFT relaxed all but the 48 held atoms of the slab's 216 (Ti₃₂Si₆₄C₃₂H₈₀S₈), in a periodic cell of 12.55 by 12.62 Å at 98° (1.57 nm²) that is 30 Å high.", "dft": "Plane-wave PAW DFT, with a cutoff of 510 eV (around which the plane waves fade out), a 2×2 mesh of k-points shifted from Γ by 0.5 and 0.5 of a step, Gaussian smearing of 0.2 eV and a dipole correction. Each gas is one molecule in a box, at the same cutoff. Structures were converged on r²SCAN+rVV10's own forces, to 0.03 eV/Å unless a doubt says otherwise, by our optimiser, in which a learned potential only chooses the next point. Each energy is then a single point with a search for lower electronic states, magnetic ones included. The values in optB88-vdW, rev-vdW-DF2 and RPBE are such single points on r²SCAN+rVV10's structures, and not those methods' own minima or saddles. RPBE has no dispersion term, so can put a state that dispersion binds, as it does a large adsorbed molecule, far too high.", "search_for_poses": "The bound state is the lowest unreacted one that the searches for reactions met, so only places near the reacting sites were tried.", "search_for_reactions": "The sorts of reaction were chosen by rule, from the molecule's groups and the face's sites. Each was searched with the potential PET-MAD (PET-MAD-S 1.6, learned from r²SCAN without spin), with D3(BJ) added, from many docked starts at a few sites of each kind, by climbing from half-made bonds and by driving them. DFT followed the likeliest paths of the likeliest sorts, going by their tops and by how firmly their products are held. A product is its own path's, and a lower one may lie at another site. A saddle has a negative curvature in DFT, and was followed down on both sides. No barrier was searched for between the gas, the bound state and a path's own start. A lower path, or another reaction altogether, may exist.", "warnings": "The optimiser's points go through the program's interface for dynamics, which can warn of a trajectory's energy whenever the search jumps to an unrelated structure. A real change of electronic state at a given structure shows against its single point, and is then listed as a doubt.", "states": "All of these are r²SCAN+rVV10's, unless a key names another method. An atom's number is its place in the cell, and a bonded neighbour is any atom within about 1.3 times the sum of the covalent radii, which at a saddle can be a mere contact. Energies count from the surface before the step, with any arriving gas far away. An imaginary wavenumber is from DFT's curvature along a direction that the optimiser's model gave, so its size is a lower limit. Where a molecule has no bound empty level, its LUMO is a state of its box. The dipole is the whole cell's, and is positive where its positive end is on top. Lists of vibrations hold the other atoms still, and so can give a smaller imaginary one. Positions are those of the molecule and the atoms that hold it, with the vacuum along +z."}, "known_errors": ["This method's transition states missed our check against measurements: r²SCAN+rVV10 put 18 of 19, mostly of small molecules on silicon and metals, lower against the gas than experiments do, and was off by 0.38 eV on average (76% of their mean size, or 3.7 decades in a rate at 250 °C), and rev-vdW-DF2 by 0.30 eV (59%). A second check judged r²SCAN+rVV10's mean errors by pass marks that we fixed beforehand. Its measurements are mostly of small molecules, and its desorptions mostly of weakly bound ones, near 200 K. The 55 free-energy barriers to desorption from metals were 22% off, mostly too high, which passes, but is no better than guessing one value for all (rev-vdW-DF2 was 30% off, mostly too low, and misses). Without Au and Ag r²SCAN+rVV10's error is 32%, which would miss. The 31 on bare oxides and graphite were 18% off, which passes (rev-vdW-DF2 was 29% off, and misses). The 20 prefactors of desorption were 1.5 decades off, mostly too high, which only just passes, but is no better than guessing one value for all. The 16 free-energy barriers to a first reaction on metals were 26% off, mostly too low, which misses (rev-vdW-DF2 was 26% off, mostly too low, and misses). The 14 free-energy barriers to a layer's decomposition on metals were 51% off, mostly too high, which misses, and is no better than guessing one value for all (rev-vdW-DF2 was 50% off, and misses). The worst was four times too high, in a perfect layer that left its fragments no free site, and 3 more layers gave no value. The 10 chances that a precursor reacts at a collision were 4.2 decades off, too high in 8, which misses, and is no better than guessing one value for all (rev-vdW-DF2 was 4.0 decades off, too high in 8, and misses). About half of those references are our estimates from the dose that saturates a face, whereas the calculation is for its best site. The 12 chances that H₂ or CH₄ reacts at a collision with a metal were 1.6 decades off, too high in 12, which passes (rev-vdW-DF2 was 1.0 decades off, too high in 10, and passes). The 43 full layers' densities were 27% off, which misses. On metals the outcome was right for 42 of 43 molecules that react on heating, and 18 of 27 that leave whole, which misses. Another 5 of its slowest cases hadn't ended. No rate was checked for a precursor of Mo, Ru or Hf, on a native oxide, or for any precursor on a layer.", "Outside the rates, energies are electronic ones, extrapolated to no smearing, with no zero-point, thermal or entropy terms and no spin–orbit coupling. They hold for this slab and coverage, and the slab's size wasn't varied for this case.", "The layer is one small, perfect patch, and its neighbours' rearranging adds noise to every energy. A molecule beside a gap, a step or an earlier loss may go much sooner. One that has made further bonds to the face or to its neighbours, which this layer leaves out, may go much later.", "These are calculated steps on ideal slabs, and no forecast of whether or where a film grows, even where the methods agree. A rule that we built on such steps called 22 of 50 published cases of selective deposition rightly (44%), where always saying “no selectivity” gets 25.", "The TiSi₂(001) slab isn't in its lowest form. The values here count from the slab as it was prepared, unless they say otherwise. We didn't test whether a state has taken a lower form."], "doubts": ["Some of these results are doubtful; see the notes after them."], "binding": {"value": {"quantity": "adsorption energy, which is negative where it binds. With its sign turned it's the barrier to desorption, if none lies in the way of adsorption", "eV": {"r²SCAN+rVV10": -0.03, "optB88-vdW": -0.06, "rev-vdW-DF2": -0.04, "RPBE": 0.01}, "agreement": "The slab's 3 methods with dispersion agree on the sign, and span 0.03 eV."}, "held_by": "no bond or hydrogen bond, going by distances", "shortest_distances_Å": {"its H to the face's H": 2.7}, "states": {"the surface alone": {"bonded_neighbours_Å": {"H149": "C142 1.09", "H210": "C203 1.10"}, "bader_charges_e": {"H149": -0.02, "H210": -0.04}, "work_function_eV": 3.17, "dipole_e_Å": 0.64}, "the free molecule": {"bonded_neighbours_Å": {"H217": "H218 0.74", "H218": "H217 0.74"}, "bader_charges_e": {"H217": 0.0, "H218": 0.0}, "homo_lumo_gap_eV": {"r²SCAN+rVV10": 10.91}}, "the bound molecule": {"bonded_neighbours_Å": {"H149": "C142 1.09", "H210": "C203 1.10", "H217": "H218 0.74", "H218": "H217 0.74"}, "bader_charges_e": {"H149": -0.02, "H210": -0.03, "H217": 0.0, "H218": 0.0, "sum over the atoms from the gas": 0.0}, "work_function_eV": 3.16, "dipole_e_Å": 0.64}}, "vibrations": {"method": "r²SCAN+rVV10, harmonic, with imaginary wavenumbers written as negative", "moving_atoms": "H2", "zero_point_energy_less_the_reactants_eV": 0.02, "wavenumbers_per_cm": [4410, 129, 111, 104, 78, -99]}, "positions_Å": "C142 2.70 12.57 19.17; H149 3.70 12.21 18.90; C203 6.44 14.29 17.65; H210 6.91 13.53 18.28; H217 6.38 12.29 20.73; H218 5.75 12.66 20.60"}, "reactions": [{"sort": "the group's replacement by the co-reactant", "equation": "C₄H₉S* + H₂ → BuSH + H*", "reacting_bonds": {"where_the_path's_search_began": "at a Si atom bonded to one S, three Si and four Ti, for the first molecule that was tried", "bonds_to_form": ["H218–S146"], "bonds_to_break": ["H217–H218", "S146–Si90"], "pairs_that_the_search_drew_together": ["H217–Si90"], "bonds_free_to_break_or_stay": ["S146–Ti74"]}, "outcome": "One saddle was found on the path.", "doubts": ["Some of these results are doubtful; see the notes after them."], "values": [{"quantity": "barrier, from the bound molecule to the highest saddle", "eV": {"r²SCAN+rVV10": 0.79, "optB88-vdW": 0.84, "rev-vdW-DF2": 0.8, "RPBE": 0.96}, "agreement": "The slab's 3 methods with dispersion span 0.05 eV, or 6% of r²SCAN+rVV10's value."}, {"quantity": "energy of the highest saddle, from the reactants apart", "eV": {"r²SCAN+rVV10": 0.76, "optB88-vdW": 0.78, "rev-vdW-DF2": 0.76, "RPBE": 0.97}, "agreement": "The slab's 3 methods with dispersion agree on the sign, and span 0.02 eV, or 3% of r²SCAN+rVV10's value. RPBE, without dispersion, has the same sign as r²SCAN+rVV10."}, {"quantity": "reaction energy with all the products on the surface, from the reactants apart", "eV": {"r²SCAN+rVV10": 0.39, "optB88-vdW": 0.42, "rev-vdW-DF2": 0.43, "RPBE": 0.58}, "agreement": "The slab's 3 methods with dispersion agree on the sign, and span 0.04 eV, or 10% of r²SCAN+rVV10's value. RPBE, without dispersion, has the same sign as r²SCAN+rVV10."}, {"quantity": "reaction energy with the by-product in the gas, from the reactants apart", "eV": {"r²SCAN+rVV10": 1.83, "optB88-vdW": 2.05, "rev-vdW-DF2": 1.86, "RPBE": 0.25}, "agreement": "The slab's 3 methods with dispersion agree on the sign, and span 0.22 eV, or 12% of r²SCAN+rVV10's value. RPBE, without dispersion, has the same sign as r²SCAN+rVV10."}, {"quantity": "desorption energy of the by-product, which includes the surface's relaxation afterwards, with no barrier searched for", "eV": {"r²SCAN+rVV10": 1.44, "optB88-vdW": 1.64, "rev-vdW-DF2": 1.42, "RPBE": -0.33}, "agreement": "The slab's 3 methods with dispersion agree on the sign, and span 0.22 eV, or 15% of r²SCAN+rVV10's value. RPBE, without dispersion, has the opposite sign to r²SCAN+rVV10."}], "states": [{"state": "the path's start", "is": "a minimum", "energy_eV": 0.37, "lengths_Å": {"H218–S146": 2.64, "H217–H218": 0.82, "S146–Si90": 2.37, "H217–Si90": 3.74, "S146–Ti74": 2.52}, "other_bonds_since_the_reactants": "Ti80–H217 and Ti80–H218 formed"}, {"state": "the saddle", "is": "a saddle", "energy_eV": 0.76, "lengths_Å": {"H218–S146": 1.7, "H217–H218": 0.92, "S146–Si90": 3.23, "H217–Si90": 2.6, "S146–Ti74": 2.47}, "angles_deg": {"H217–H218–S146": 161, "Si90–S146–H218": 54, "Ti74–S146–H218": 100}, "imaginary_wavenumber_per_cm": 266, "bonded_neighbours_Å": {"Ti74": "H126 1.88, S146 2.47, S191 2.93, Si68 2.60, Si81 2.64, Si58 2.65, Si94 2.71, Si90 2.72, Si92 2.82, Si88 2.91", "Si90": "Si66 2.38, Si86 2.50, Si81 2.55, Ti56 2.52, Ti73 2.57, Ti74 2.72, Ti80 2.91", "S146": "H218 1.70, C145 1.83, Ti74 2.47", "H217": "H218 0.92, Ti80 1.91", "H218": "H217 0.92, S146 1.70"}, "bader_charges_e": {"Ti74": 1.39, "Si90": -0.45, "S146": -0.47, "H217": -0.34, "H218": 0.19}, "work_function_eV": 3.21, "dipole_e_Å": 0.59, "other_bonds_since_the_reactants": "Ti80–H217 formed"}, {"state": "the path's end", "is": "a minimum", "energy_eV": 0.39, "lengths_Å": {"H218–S146": 1.35, "H217–H218": 1.96, "S146–Si90": 3.32, "H217–Si90": 1.69, "S146–Ti74": 2.57}, "bonded_neighbours_Å": {"Ti74": "H126 1.87, S146 2.57, S191 2.90, Si81 2.60, Si68 2.61, Si58 2.64, Si94 2.73, Si90 2.75, Si92 2.83, Si88 2.85", "Si90": "H217 1.69, Si66 2.49, Si86 2.51, Si81 2.69, Si88 2.86, Ti56 2.53, Ti73 2.66, Ti80 2.71, Ti74 2.75", "S146": "H218 1.35, C145 1.83, Ti74 2.57", "H217": "Si90 1.69, Ti80 1.88", "H218": "S146 1.35"}, "bader_charges_e": {"Ti74": 1.34, "Si90": -0.06, "S146": -0.13, "H217": -0.63, "H218": 0.02}, "work_function_eV": 3.07, "dipole_e_Å": 0.72, "other_bonds_since_the_reactants": "Ti80–H217 formed"}, {"state": "the surface after the step", "is": "a minimum", "lengths_Å": {"H217–Si90": 1.65}, "bonded_neighbours_Å": {"Ti74": "H126 1.90, Si68 2.53, Si58 2.58, Si81 2.62, Si94 2.68, Si92 2.76, Si90 2.77, Si88 2.86, S191 2.75", "Si90": "H217 1.65, Si86 2.53, Si66 2.54, Si81 2.64, Si88 2.85, Ti56 2.56, Ti73 2.70, Ti80 2.71, Ti74 2.77", "H217": "Si90 1.65, Ti80 1.95"}, "bader_charges_e": {"Ti74": 1.28, "Si90": -0.05, "H217": -0.64}, "work_function_eV": 3.21, "dipole_e_Å": 0.6, "other_bonds_since_the_reactants": "Ti80–H217 formed"}, {"state": "the leaving gas", "is": "a molecule of C₄H₁₀S", "lengths_Å": {"H218–S146": 1.34}, "bonded_neighbours_Å": {"S146": "H218 1.34, C145 1.82", "H218": "S146 1.34"}, "bader_charges_e": {"S146": 0.0, "H218": -0.06}, "homo_lumo_gap_eV": {"r²SCAN+rVV10": 5.37}}], "vibrations_at_its_top": {"method": "r²SCAN+rVV10, harmonic, with imaginary wavenumbers written as negative", "moving_atoms": "C4H11SSi", "zero_point_energy_less_the_reactants_eV": 0.05, "wavenumbers_per_cm": [3084, 3082, 3077, 3055, 3031, 3017, 3007, 3003, 2981, 1938, 1498, 1490, 1483, 1470, 1439, 1394, 1370, 1325, 1314, 1299, 1236, 1226, 1117, 1110, 1067, 1059, 1025, 960, 903, 899, 840, 775, 736, 716, 407, 354, 339, 314, 295, 263, 248, 233, 195, 158, 151, 135, 113, 108, 64, 28, -231]}, "positions_Å": {"the saddle": "Ti56 0.03 10.93 10.30; Si66 -0.84 13.56 10.22; Ti73 -1.33 14.82 12.45; Ti74 2.20 11.71 12.56; Ti80 -2.15 10.11 12.60; Si81 1.41 14.21 12.28; Si86 -2.90 12.69 12.34; Si90 -0.41 12.43 12.27; C142 1.20 13.47 19.73; C143 1.40 13.84 18.27; C144 1.20 12.64 17.35; C145 1.36 12.99 15.88; S146 1.29 11.48 14.84; H147 1.36 14.33 20.39; H148 0.19 13.10 19.91; H149 1.90 12.69 20.04; H150 2.40 14.25 18.11; H151 0.70 14.63 17.99; H152 1.91 11.85 17.62; H153 0.20 12.22 17.51; H154 2.34 13.45 15.68; H155 0.59 13.68 15.53; H217 -1.03 10.65 14.07; H218 -0.31 11.04 14.48", "the surface after the step": "Ti74 2.30 11.69 12.44; Ti80 -2.10 10.13 12.57; Si90 -0.41 12.25 12.41; H217 -0.91 11.25 13.63"}, "notes_on_the_results": {"doubts": ["The path's start lies 0.40 eV above the adsorbed complex. No path up to it was converged, so a higher saddle may lie there."]}}], "rates": {"about": "Rates are by transition-state theory, from each named method's energies on r²SCAN+rVV10's structures, with a value for each temperature. The spread is the range of the methods' logarithms. rev-vdW-DF2 and optB88-vdW are close kin, so their agreement shows little. Gases are ideal, with their translation, rigid rotation, symmetry number and spin. Calculated vibrations are r²SCAN+rVV10's harmonic ones, of the whole molecule and of the surface's light atoms that it engages. A small imaginary one counts as real, and any under 50 cm⁻¹ is raised to that. Every site is taken to cover 0.2 nm², to match the calculated one, to ignore its neighbours and to trap each molecule that strikes it while it's empty. Desorption follows from that by detailed balance. “At once” marks a constant over kT/h, about 10¹³ s⁻¹, where this theory fails and no spread is given. A reaction's rate is how fast an unreacted site is converted for good, if that were its only reaction. A layer's group that leaves as a molecule counts as lost only once it's in the gas. The rate includes the wait for a molecule, so it can't exceed the collisions, and methods that all reach that limit may still differ on the barrier. Tunnelling, other conformers and a weakly bound molecule's free gliding are left out, so the spread isn't the whole error. These are single steps on an ideal face, and not rates of growth.", "celsius": [150, 250, 350, 450], "gas_pressure_Pa": 10, "log10_collisions_with_a_site_per_second": [5.3, 5.2, 5.2, 5.1], "the_whole_molecule": {"vibrations": "calculated", "entropy_of_adsorption_J_per_mol_K_at_250_C_and_1_bar": -53, "desorption": {"log10_prefactor_per_second_at_250_C": 11.7, "log10_rate_constant_per_second": {"r²SCAN+rVV10": [12.4, 12.3, 12.2, 12.1], "rev-vdW-DF2": [12.3, 12.2, 12.1, 12.0], "optB88-vdW": [12.1, 12.0, 12.0, 11.9], "spread": [0.3, 0.3, 0.2, 0.2]}}, "log10_share_of_sites_taken_if_it_did_not_react": {"r²SCAN+rVV10": [-7.1, -7.1, -7.0, -6.9], "rev-vdW-DF2": [-7.0, -7.0, -6.9, -6.9], "optB88-vdW": [-6.8, -6.8, -6.8, -6.8], "spread": [0.3, 0.3, 0.2, 0.1]}}, "reactions": [{"equation": "C₄H₉S* + H₂ → BuSH + H*", "vibrations": "calculated", "over_its_transition_state_from_the_bound_molecule": {"log10_prefactor_per_second_at_250_C": 9.6, "arrhenius_activation_energy_eV_at_250_C": {"r²SCAN+rVV10": 0.71, "rev-vdW-DF2": 0.73, "optB88-vdW": 0.76}, "log10_rate_constant_per_second": {"r²SCAN+rVV10": [1.1, 2.7, 3.8, 4.6], "rev-vdW-DF2": [0.9, 2.6, 3.7, 4.5], "optB88-vdW": [0.5, 2.3, 3.4, 4.3], "spread": [0.6, 0.4, 0.4, 0.3]}}, "log10_reverse_rate_constant_per_second": {"r²SCAN+rVV10": [9.4, 10.0, 10.5, 10.8], "rev-vdW-DF2": [9.8, 10.4, 10.8, 11.0], "optB88-vdW": [9.4, 10.1, 10.5, 10.8], "spread": [0.4, 0.4, 0.3, 0.2]}, "desorption_of_its_by_product": {"log10_prefactor_per_second_at_250_C": 18.1, "arrhenius_activation_energy_eV_at_250_C": {"r²SCAN+rVV10": 1.33, "rev-vdW-DF2": 1.31, "optB88-vdW": 1.52}, "log10_rate_constant_per_second": {"r²SCAN+rVV10": [2.2, 5.3, 7.3, 8.8], "rev-vdW-DF2": [2.4, 5.4, 7.4, 8.9], "optB88-vdW": [-0.1, 3.4, 5.7, 7.4], "spread": [2.5, 2.0, 1.7, 1.5]}}, "log10_chance_that_a_colliding_molecule_reacts_before_it_leaves": {"r²SCAN+rVV10": [-18.4, -14.3, -11.5, -9.5], "rev-vdW-DF2": [-18.7, -14.5, -11.7, -9.7], "optB88-vdW": [-21.1, -16.4, -13.3, -11.1], "spread": [2.7, 2.1, 1.8, 1.6]}, "log10_rate_per_site_per_second": {"r²SCAN+rVV10": [-13.2, -9.1, -6.3, -4.4], "rev-vdW-DF2": [-13.5, -9.3, -6.5, -4.5], "optB88-vdW": [-15.8, -11.2, -8.1, -5.9], "spread": [2.6, 2.1, 1.8, 1.5]}}]}, "notes_on_the_results": {"doubts": ["This four-layer slab takes a slight (2×1) distortion, which is calculated and not a measured one.", "The layer is crowded, in that its weakest molecule gains 0.7 eV less than a lone one in r²SCAN+rVV10. Any one molecule's loss can relieve that, so a fast loss may only thin the layer."]}, "run_times": ["r²SCAN+rVV10 relaxation, with the learned potential PET-MAD choosing the steps, 9 runs (203 to 218 atoms): 100 to 2,137 s each on 16 vCPUs (AMD EPYC, Intel Xeon).", "r²SCAN+rVV10 single point, with a search for lower electronic states, 15 runs (203 to 218 atoms): 740 to 4,808 s each on 16 vCPUs (AMD EPYC, Intel Xeon).", "r²SCAN+rVV10 relaxation of a molecule in the DFT code, with the learned potential PET-MAD choosing the steps, 3 runs (2 to 15 atoms): 15 to 53 s each on 8 vCPUs (AMD EPYC, Intel Xeon).", "r²SCAN+rVV10 single point of a molecule in the DFT code, with a search for lower electronic states, 3 runs (2 to 15 atoms): 15 to 82 s each on 8 vCPUs (AMD EPYC, Intel Xeon).", "search for the step's paths with the learned potential PET-MAD and D3(BJ) (218 atoms): 6,223 s on 32 vCPUs (Intel Xeon).", "r²SCAN+rVV10 search for saddles and their ends in the DFT code, with the learned potential PET-MAD choosing the steps, 2 runs (218 atoms): 2,655 to 10,318 s each on 16 vCPUs (Intel Xeon).", "anneals by molecular dynamics, and relaxations with a learned potential, and not DFT, 2 runs (203 atoms): 54 to 78 s each on one shared H100.", "rev-vdW-DF2 single point of a molecule in the DFT code, with a search for lower electronic states, 3 runs (2 to 15 atoms): 9 to 61 s each on 8 vCPUs (AMD EPYC, Intel Xeon).", "optB88-vdW single point of a molecule in the DFT code, with a search for lower electronic states, 3 runs (2 to 15 atoms): 10 to 60 s each on 8 vCPUs (AMD EPYC, Intel Xeon).", "RPBE single point of a molecule in the DFT code, with a search for lower electronic states, 3 runs (2 to 15 atoms): 5 to 33 s each on 8 vCPUs (AMD EPYC, Intel Xeon).", "rev-vdW-DF2 single point, with a search for lower electronic states (216 atoms): 1,878 s on 16 vCPUs (Intel Xeon).", "optB88-vdW single point, with a search for lower electronic states (216 atoms): 1,298 s on 16 vCPUs (Intel Xeon).", "RPBE single point, with a search for lower electronic states (216 atoms): 1,036 s on 16 vCPUs (Intel Xeon).", "rev-vdW-DF2 single points on 4 structures in the DFT code, with a search for lower electronic states, 2 runs (218 atoms): 2,299 to 9,088 s each on 16 vCPUs (Intel Xeon).", "optB88-vdW single points on 4 structures in the DFT code, with a search for lower electronic states, 2 runs (218 atoms): 2,056 to 4,444 s each on 16 vCPUs (Intel Xeon).", "RPBE single points on 4 structures in the DFT code, with a search for lower electronic states, 2 runs (218 atoms): 2,789 to 3,177 s each on 16 vCPUs (AMD EPYC, Intel Xeon).", "r²SCAN+rVV10 force constants by finite differences in the DFT code, 8 runs (203 to 218 atoms): 424 to 8,760 s each on 16 vCPUs (AMD EPYC, Intel Xeon).", "r²SCAN+rVV10 force constants by finite differences in the DFT code, 2 runs (2 to 15 atoms): 29 to 354 s each on 8 vCPUs (AMD EPYC)."]}